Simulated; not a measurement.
{"formula": "Ba3SnP3", "space_group": "P2_1/c", "property": "point defect", "of": {"defect": "Ge on P's site", "site": ["P", "4e", 0.3407, 0.0314, 0.0806]}, "method": {"name": "HSE06 supercell at one k-point, with the atoms held where r²SCAN+rVV10 left them after a search in PBEsol, and corrected for its size", "program": "VASP 6.6.1, with our DFT code for the band gap and the permittivities, and pydefect 0.10.1 for the correction"}, "notes": ["VASP then ran HSE06 on three of the defect's structures and on the perfect cell, with the atoms held. Those are the states that were stable in r²SCAN or might become so, and the hybrid hasn't tested any other charge. The valence-band top is the perfect cell's highest level, moved by r²SCAN's step from its k-point to the true top, and the gap of 1.4 eV is HSE06's by our DFT code. These values leave out spin–orbit coupling, which hardly changes the ground state's gap.", "Only the nearest neighbours are listed, so longer bonds may be left out."], "caution": "Some of these results are doubtful; see the notes after them.", "structure": {"cell": {"a": 8.819, "b": 12.697, "c": 8.625, "beta": 114.23}, "sites": [["Ba", "4e", 0.0001, 0.1648, 0.0088], ["Ba", "4e", 0.2321, 0.5696, 0.2016], ["Ba", "4e", 0.4396, 0.2053, 0.821], ["Sn", "4e", 0.3354, 0.5062, 0.8616], ["P", "4e", 0.1664, 0.1322, 0.433], ["P", "4e", 0.2574, 0.6972, 0.8749], ["P", "4e", 0.3407, 0.0314, 0.0806]], "relaxed_in": "r²SCAN+rVV10", "starting_structure": "a calculated one from the Materials Project"}, "values": {"host_band_gap_eV": 1.38, "stable_charges": [1, 0, -1], "transition_levels": [{"charges": "+1/0", "above_valence_band_eV": 0.11, "below_conduction_band_eV": 1.27}, {"charges": "0/-1", "above_valence_band_eV": 0.48, "below_conduction_band_eV": 0.89}]}, "ground_state": {"method": "r²SCAN+rVV10", "program": "our DFT code", "energy_above_hull_meV_per_atom": 0, "magnetic_order": "none"}, "notes_on_the_results": {"notes": ["Charges from +1 to −1 were calculated, in a supercell of 56 atoms whose images lie 9.5 Å apart. There, at one mean-value k-point, away from Γ, VASP relaxed twelve defect structures with PBEsol, and then, with r²SCAN+rVV10, the best at each charge that the defect held. A relaxation stops, often at its first step in the second functional, once it is predicted to gain under 4 meV more in the first or 8 meV in the second, and that gain is counted. One that runs out of steps may have up to 50 meV left. The size correction (after Kumagai and Oba) uses a static permittivity of 21 to 28 by axis. Of three sites it is on the one that is lowest at a charge of −1, by 0.25 and 0.36 eV in PBEsol. Its other charges were started only there, and on another site its levels may differ.", "As the Fermi level rises through the gap, the defect's charge goes from +1 to 0, then −1. (+1/0) lies 0.11 eV above the valence-band top and 1.27 eV below the conduction-band bottom. (0/−1) lies 0.48 eV above the valence-band top and 0.89 eV below the conduction-band bottom.", "Counting from the valence-band top, the study from r²SCAN+rVV10's energies, in the same gap, has (0/−1) not settled.", "At a charge of −1, it has 1 Sn at 2.56 Å, where P had 1 Sn at 2.49 Å. At a charge of 0, with one unpaired electron and 53% of the atoms' spin on one Ge, it has 1 Sn at 2.62 Å, where P had 1 Sn at 2.49 Å. At a charge of +1, it has 1 P at 2.77 Å, 1 Sn at 2.78 Å and 2 Ba at 3.30 Å, where P had 1 Sn at 2.49 Å and 1 Ba at 3.27 Å, and lies 0.5 Å off the site.", "At a charge of 0 the structure wasn't relaxed in the hybrid, and may spread the hole too far in so polar a crystal, so its level may be deeper.", "The level (+1/0) lies so near the valence-band top that the charge +1 may not be stable.", "The remaining notes are on the crystal's structure and ground state.", "At its size, the gap in r²SCAN+rVV10 is typically 20 to 40% too narrow, by our tests, and can be under half the real one."], "on_the_method": {"known_error": "Only two deep acceptors' levels were checked, which were 0.06 and 0.13 eV deeper than measured."}}, "run_times": {"this_property": ["Our DFT code, r²SCAN single point (28 atoms, 12 k-points): 24 s on 4 vCPUs (AMD EPYC).", "Our DFT code, r²SCAN single point (28 atoms, 48 k-points): 22 s on 16 vCPUs (AMD EPYC).", "Our DFT code, r²SCAN single point with band energies, 3 runs (28 atoms, 12 k-points): from 11 s (bands at 10 k-points) to 31 s (bands at 49 k-points) on 16 vCPUs (AMD EPYC), summing to 57 s.", "Our DFT code, HSE06 single point with band energies (28 atoms, 10 k-points, bands at 6 k-points): 6.3 min on 32 vCPUs (AMD EPYC).", "Our DFT code, r²SCAN single point with band energies (28 atoms, 24 k-points, bands at 4 k-points): 14 s on 16 vCPUs (AMD EPYC).", "Our DFT code, r²SCAN DFPT Γ-point phonons, permittivity and Born charges with their ground state (28 atoms, 32 k-points, further k-points of its own for the field's response): 6.4 min on 16 vCPUs (AMD EPYC).", "pydefect, finite-size charge corrections, 13 runs: 2 to 3 s each on 4 vCPUs (AMD EPYC), summing to 32 s.", "Its runs, timed or not, include those on the perfect crystal, and the semilocal search for the defect's structures."]}}